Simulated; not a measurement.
{"material": "amorphous SiO₂/largely crystalline HfO₂ with an oxide layer of 50% B and 50% Sc", "family": "dipole layers between amorphous silica and largely crystalline hafnia", "design": {"dopant": "B", "codopant": "Sc", "share": 50}, "added_cations_1e14_per_cm2": {"B": 3.63, "Sc": 3.63}, "method": "Learned potentials made this structure. NEP89 quenched the two films, and PET-MAD relaxed them, and then, with every mass set to 25 u, melted the middle of the stack at 5000 K, held it at 3200 K for 4.5 ps, cooled it to 1400 K in 9 ps and then to 100 K, and relaxed it. r²SCAN at 500 eV (PAW, Γ point, dipole correction) then relaxed it for up to 12 steps, towards 0.12 eV/Å. Atoms tagged 0 stayed where the potentials put them, and those tagged 2 moved as one body. The undoped stacks' and crystalline oxides' values were calculated beforehand in the DFT code, with the same PAW files. A threshold shift is the vacuum step of a blank, which is the same stack with a layer of HfO₂, less this stack's.", "check_against_measurements": "This method missed its check: for six elements, differences between mean shifts were 0.32 V off, where 0.25 was allowed and predicting no change gives 0.44. That supports a large change's direction, and not its size. The other quantities are unchecked. No measured shift was compared for B. Measured with Sc alone, in other stacks: −0.05 V for a whole film of its oxide, with fixed charge taken out (Adachi et al., ECS Transactions 11(4), 157, 2007).", "limits": "There is no silicon channel, gate metal or fixed charge, and the layer was put at the interface by hand. The potentials have no explicit long-range electrostatics. PET-MAD's energies favour large dipoles more than r²SCAN's do, so it probably exaggerates differences between layers. The slab's free faces can set its gap. The melt's height is fixed by an assumed volume for each oxide, which the added thickness mostly repeats.", "note": "This is one small glass. Its step scatters from glass to glass by 0.6 to 1.2 V, depending on the layer, so only the mean of many is a prediction. A state's shares are as the DFT code divides it among the atoms, and another division would give other shares.", "zero_of_the_shifts": "The blank only adds HfO₂ to HfO₂, which should shift nothing, yet its vacuum step lies 0.26 ± 0.05 V from that of the stack with no layer, for an unknown cause. So the zero of these shifts is unsure by about that much, and those from the blank were mostly more negative than the measured ones. This layer's mean shift is negative from the blank and positive from the stack with no layer, so the calculation doesn't show which way it moves a threshold.", "threshold_shift_of_all_cells_V": {"mean": -0.208, "standard_error": 0.075, "cells": 126, "mean_from_the_stack_with_no_layer": 0.061}, "left_out_of_the_mean_because": "the gap was under 0.2 eV", "r2SCAN": {"vacuum_step_hafnia_less_silica_eV": -3.917, "slab_gap_eV": 0.051, "highest_filled_state_shares": {"Si": 0.07, "O": 0.93, "Hf": 0.0, "Sc": 0.0, "B": 0.0}, "lowest_empty_state_shares": {"Si": 0.0, "O": 0.39, "Hf": 0.6, "Sc": 0.0, "B": 0.0}, "threshold_shift_V": 2.409, "largest_force_left_eV_per_angstrom": 0.054, "dopants": {"B": {"effective_coordination_number": 2.94, "oxygen_bond_angstrom": 1.369, "share_of_its_oxygens_on_Si": 0.17, "share_of_its_oxygens_on_Hf": 0.75}, "Sc": {"effective_coordination_number": 5.11, "oxygen_bond_angstrom": 2.089, "share_of_its_oxygens_on_Si": 0.26, "share_of_its_oxygens_on_Hf": 0.74}}, "Si_O_Si_bridges": 43, "oxygens_on_one_Si": 10, "O_O_bonds": 0}, "structure_from_the_learned_potentials": {"cell_angstrom": [10.5, 10.5, 29.0], "elements": "Si O O O O O O Si O Si O O Si O Si Si O O O O O O O Si O Si Si Si O Si O O Si O Si O O O Si Si O O O O O O Si Si O O O O O O Si Si O O O O O Si Si O O O O Si O Si O Si O Hf Hf O Hf Hf Hf O O Hf Hf O O Hf Hf O Hf O O O O O O O Hf O Hf Hf O O O Hf O O O O O O Hf O O Hf O O O Hf O O O Hf O O O Hf O Hf O O O O O O O Hf Hf O Hf Hf O O O O O O O O O Sc Sc O Sc Sc O O O B O B B B O O", "tags": "00010101010100010110011010101001110000010110100111100011001011001011111012222121222122121121212221111221221122111111122222211221112121211221211111111111111111111111", "positions_angstrom": [[4.192, 7.309, 6.468], [10.113, 2.678, 7.144], [5.676, 0.878, 5.346], [5.931, 3.538, 11.022], [7.445, 2.252, 6.851], [7.299, 1.772, 16.447], [2.158, 2.069, 6.622], [6.162, 5.145, 11.117], [2.629, 6.923, 6.24], [1.091, 1.722, 12.783], [1.363, 6.406, 8.568], [2.161, 6.94, 10.916], [7.486, 5.762, 8.802], [6.693, 7.176, 8.689], [5.198, 10.013, 6.165], [8.491, 0.27, 9.974], [8.448, 8.192, 6.601], [7.566, 5.316, 10.33], [0.204, 5.084, 10.595], [10.499, 6.681, 6.201], [5.989, 3.708, 5.478], [3.467, 3.032, 10.665], [10.194, 7.716, 10.43], [3.377, 1.341, 7.418], [1.074, 8.956, 12.199], [1.363, 6.176, 6.941], [10.08, 8.911, 11.548], [5.959, 2.256, 6.228], [5.884, 9.519, 12.789], [1.162, 3.162, 7.304], [6.44, 9.789, 7.186], [10.448, 4.848, 14.924], [0.782, 6.471, 10.104], [9.785, 10.377, 10.859], [8.837, 1.728, 7.448], [5.156, 6.067, 6.108], [8.263, 9.516, 9.004], [6.666, 4.734, 7.848], [5.213, 7.354, 9.306], [3.466, 3.226, 14.131], [4.788, 8.552, 5.562], [8.672, 2.972, 15.07], [6.36, 5.726, 12.604], [4.737, 2.256, 7.328], [7.174, 0.262, 10.9], [1.644, 3.34, 8.86], [6.424, 5.077, 6.254], [5.752, 10.039, 11.24], [4.827, 0.924, 11.305], [4.636, 3.014, 13.072], [2.452, 2.012, 13.767], [8.926, 6.031, 8.119], [8.643, 1.626, 9.056], [3.774, 10.405, 6.834], [4.753, 2.541, 11.498], [10.222, 3.254, 14.762], [4.245, 7.67, 8.065], [7.83, 5.786, 5.753], [5.279, 8.795, 10.257], [1.404, 4.589, 6.617], [0.975, 6.598, 13.215], [1.246, 5.659, 14.444], [8.938, 6.659, 6.608], [8.978, 0.225, 6.836], [5.879, 9.9, 15.406], [2.813, 1.052, 8.915], [0.113, 2.94, 13.217], [2.266, 2.262, 9.917], [1.385, 1.702, 11.195], [1.962, 7.614, 12.362], [5.036, 6.054, 10.297], [8.029, 9.513, 7.394], [4.615, 6.63, 19.3], [9.546, 1.437, 23.228], [4.299, 9.27, 22.126], [0.8, 7.831, 23.651], [6.047, 1.435, 23.228], [0.652, 2.955, 18.08], [9.546, 6.686, 23.226], [4.216, 9.522, 20.034], [2.548, 8.154, 21.834], [7.796, 9.273, 22.13], [2.548, 6.683, 23.224], [5.14, 5.585, 14.626], [0.794, 5.391, 23.593], [0.798, 4.02, 22.125], [9.374, 5.554, 19.424], [7.792, 5.393, 23.6], [2.562, 0.549, 19.522], [0.736, 9.619, 19.924], [7.798, 2.585, 23.654], [9.427, 9.705, 17.909], [6.048, 2.906, 21.838], [6.472, 7.477, 14.251], [7.799, 7.835, 23.654], [4.297, 7.832, 23.652], [7.796, 4.023, 22.128], [1.868, 6.418, 15.726], [7.599, 9.322, 14.049], [5.995, 0.136, 19.542], [7.88, 9.486, 19.99], [2.548, 2.903, 21.833], [4.295, 2.582, 23.652], [4.096, 8.296, 18.244], [7.793, 0.144, 23.602], [9.536, 0.184, 21.643], [0.681, 2.506, 15.912], [2.613, 9.724, 18.005], [0.8, 2.582, 23.652], [2.543, 0.179, 21.642], [2.761, 5.498, 19.499], [7.485, 6.488, 18.965], [4.263, 4.18, 20.037], [4.282, 2.701, 17.664], [0.769, 1.683, 19.761], [2.267, 7.229, 18.688], [0.632, 0.455, 13.66], [0.798, 9.27, 22.126], [9.546, 8.158, 21.838], [6.043, 0.183, 21.642], [0.794, 0.141, 23.595], [4.297, 4.021, 22.125], [2.544, 5.429, 21.641], [7.549, 1.466, 19.365], [6.014, 3.869, 17.975], [6.048, 6.684, 23.227], [6.042, 5.432, 21.64], [6.03, 5.206, 19.548], [4.866, 0.963, 16.926], [9.876, 7.234, 18.571], [4.298, 0.141, 23.598], [9.435, 4.275, 17.874], [6.048, 8.156, 21.839], [2.406, 1.96, 17.908], [9.535, 5.433, 21.641], [7.868, 2.879, 17.956], [9.534, 0.447, 19.555], [9.547, 2.908, 21.838], [2.548, 1.434, 23.225], [3.662, 5.614, 15.938], [4.297, 5.39, 23.597], [0.425, 9.545, 16.177], [7.823, 4.166, 19.988], [0.86, 4.542, 19.661], [4.278, 7.48, 16.422], [3.587, 10.309, 15.247], [2.585, 4.647, 14.149], [4.452, 1.507, 19.424], [8.082, 0.733, 14.412], [4.636, 8.594, 14.366], [1.625, 0.514, 15.3], [9.608, 1.754, 17.965], [0.872, 8.554, 18.172], [7.904, 8.3, 18.229], [3.996, 3.292, 15.669], [8.912, 8.764, 12.698], [6.014, 9.106, 18.199], [6.024, 6.242, 13.823], [8.539, 8.838, 15.959], [9.611, 9.438, 16.515], [4.821, 0.121, 15.856], [7.987, 1.764, 15.264], [3.3, 7.87, 13.196], [3.129, 4.61, 17.698]]}, "structure_after_r2SCAN": {"cell_angstrom": [10.5, 10.5, 29.0], "elements": "Si O O O O O O Si O Si O O Si O Si Si O O O O O O O Si O Si Si Si O Si O O Si O Si O O O Si Si O O O O O O Si Si O O O O O O Si Si O O O O O Si Si O O O O Si O Si O Si O Hf Hf O Hf Hf Hf O O Hf Hf O O Hf Hf O Hf O O O O O O O Hf O Hf Hf O O O Hf O O O O O O Hf O O Hf O O O Hf O O O Hf O O O Hf O Hf O O O O O O O Hf Hf O Hf Hf O O O O O O O O O Sc Sc O Sc Sc O O O B O B B B O O", "tags": "00010101010100010110011010101001110000010110100111100011001011001011111012222121222122121121212221111221221122111111122222211221112121211221211111111111111111111111", "positions_angstrom": [[4.192, 7.309, 6.468], [10.113, 2.678, 7.144], [5.676, 0.878, 5.346], [5.858, 3.475, 10.886], [7.445, 2.252, 6.851], [7.28, 1.267, 16.309], [2.158, 2.069, 6.622], [6.121, 5.072, 11.042], [2.629, 6.923, 6.24], [0.926, 1.6, 12.629], [1.363, 6.406, 8.568], [2.114, 6.736, 10.925], [7.486, 5.762, 8.802], [6.693, 7.176, 8.689], [5.198, 10.013, 6.165], [8.505, 0.267, 9.963], [8.448, 8.192, 6.601], [7.543, 5.287, 10.323], [0.126, 4.939, 10.57], [10.499, 6.681, 6.201], [5.989, 3.708, 5.478], [3.353, 2.977, 10.736], [10.194, 7.621, 10.336], [3.377, 1.341, 7.418], [1.071, 8.84, 12.12], [1.363, 6.176, 6.941], [10.09, 8.8, 11.422], [5.959, 2.256, 6.228], [5.836, 9.419, 12.681], [1.162, 3.162, 7.304], [6.44, 9.789, 7.186], [10.3, 4.668, 14.786], [0.72, 6.274, 10.073], [9.787, 10.317, 10.848], [8.837, 1.728, 7.448], [5.156, 6.067, 6.108], [8.263, 9.516, 9.004], [6.666, 4.734, 7.848], [5.213, 7.354, 9.306], [3.365, 3.105, 13.964], [4.788, 8.552, 5.562], [8.595, 2.718, 15.19], [6.27, 5.505, 12.581], [4.737, 2.256, 7.328], [7.192, 0.245, 10.913], [1.644, 3.34, 8.86], [6.424, 5.077, 6.254], [5.754, 10.025, 11.154], [4.806, 0.873, 11.223], [4.614, 2.909, 13.004], [2.31, 1.957, 13.557], [8.926, 6.031, 8.119], [8.643, 1.626, 9.056], [3.774, 10.405, 6.834], [4.713, 2.482, 11.415], [10.104, 3.076, 14.656], [4.245, 7.67, 8.065], [7.83, 5.786, 5.753], [5.268, 8.798, 10.2], [1.404, 4.589, 6.617], [0.8, 6.533, 13.192], [1.081, 5.537, 14.362], [8.938, 6.659, 6.608], [8.978, 0.225, 6.836], [5.876, 9.72, 15.269], [2.813, 1.052, 8.915], [-0.152, 2.717, 13.109], [2.203, 2.238, 9.885], [1.244, 1.621, 11.067], [1.869, 7.448, 12.317], [5.02, 6.058, 10.298], [8.029, 9.513, 7.394], [4.633, 6.342, 18.892], [9.55, 1.189, 22.9], [4.302, 9.022, 21.8], [0.804, 7.583, 23.324], [6.051, 1.187, 22.901], [0.688, 2.756, 17.858], [9.55, 6.438, 22.899], [4.217, 9.283, 19.725], [2.552, 7.905, 21.507], [7.8, 9.025, 21.803], [2.552, 6.435, 22.896], [5.18, 5.354, 14.664], [0.798, 5.142, 23.266], [0.801, 3.771, 21.798], [9.37, 5.328, 19.104], [7.796, 5.145, 23.273], [2.535, 0.288, 19.212], [0.74, 9.373, 19.606], [7.802, 2.337, 23.327], [9.433, 9.496, 17.612], [6.052, 2.657, 21.511], [6.382, 7.317, 14.137], [7.803, 7.586, 23.327], [4.301, 7.583, 23.325], [7.8, 3.775, 21.801], [1.689, 6.232, 15.688], [7.559, 9.109, 13.842], [5.983, -0.046, 19.172], [7.877, 9.256, 19.675], [2.552, 2.655, 21.506], [4.299, 2.334, 23.325], [4.098, 8.081, 17.961], [7.796, -0.104, 23.275], [9.539, -0.064, 21.316], [0.657, 2.356, 15.72], [2.601, 9.493, 17.682], [0.804, 2.333, 23.324], [2.547, -0.069, 21.314], [2.759, 5.3, 19.219], [7.495, 6.242, 18.628], [4.271, 3.932, 19.699], [4.236, 2.516, 17.477], [0.777, 1.45, 19.509], [2.273, 7.05, 18.509], [0.579, 0.317, 13.536], [0.802, 9.021, 21.799], [9.55, 7.91, 21.512], [6.047, -0.066, 21.315], [0.798, -0.108, 23.268], [4.301, 3.772, 21.798], [2.548, 5.181, 21.314], [7.555, 1.25, 19.048], [6.038, 3.615, 17.648], [6.052, 6.435, 22.9], [6.045, 5.184, 21.313], [6.061, 4.946, 19.204], [4.885, 0.751, 16.828], [9.878, 7.026, 18.301], [4.302, -0.108, 23.271], [9.48, 4.068, 17.582], [6.052, 7.908, 21.512], [2.384, 1.681, 17.617], [9.539, 5.185, 21.314], [7.913, 2.641, 17.557], [9.518, 0.217, 19.244], [9.551, 2.659, 21.512], [2.552, 1.186, 22.898], [3.545, 5.455, 15.741], [4.301, 5.141, 23.27], [0.42, 9.342, 15.886], [7.836, 3.929, 19.678], [0.86, 4.308, 19.427], [4.133, 7.356, 16.128], [3.619, 10.258, 15.032], [2.492, 4.558, 14.039], [4.398, 1.289, 19.228], [8.128, 0.533, 14.181], [4.583, 8.484, 14.185], [1.633, 0.39, 15.107], [9.642, 1.547, 17.709], [0.88, 8.301, 17.818], [7.909, 8.071, 17.892], [3.875, 3.061, 15.506], [8.892, 8.598, 12.551], [6.018, 8.857, 17.919], [5.972, 6.045, 13.78], [8.542, 8.577, 15.713], [9.616, 9.219, 16.224], [4.842, -0.028, 15.691], [7.96, 1.424, 15.143], [3.189, 7.611, 13.227], [2.974, 4.363, 17.455]]}, "run_times": ["melt and quench of 2 cells with the learned potential PET-MAD, 64 runs (164 atoms): 2,344 to 6,112 s each on 4 vCPUs (AMD EPYC, Intel Xeon).", "r²SCAN relaxation, 128 runs (164 atoms): 100 to 1,274 s each on 16 vCPUs (AMD EPYC, Intel Xeon).", "HSE06 single point, 4 runs (164 atoms): 484 to 896 s each on 16 vCPUs (AMD EPYC, Intel Xeon)."]}